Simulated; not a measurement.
{"material": "K(110) on MoC(10−10) (tungsten carbide structure)", "family": "metal films on conducting carbides and nitrides", "design": {"metal": "K(110)", "substrate": "MoC(10-10)"}, "interface": "K(110) on MoC(10−10) (tungsten carbide structure)", "metal_structure": "bcc", "model": "A clean film on a clean face, at 0 K. It is strained to a common cell with at least six of its atoms to a layer, and never to a smaller one or a multiple of that, even where the two lattices match, so it usually meets the face at many different sites. The work of adhesion is the work to part them, or twice the metal's surface energy if that is less. The contact angle follows from it by the Young–Dupré equation.", "method": "r²SCAN+rVV10 with PAW at 450 eV, in the DFT code. The learned potential PET-MAD searched for the face's reconstruction and the film's placing, and DFT relaxed the lowest that it found, with the ceramic's lower half held and the film's outer layers rigid. There is no dipole correction. Each material's crystal and surface energy, and an insulator's band edges, were calculated once beforehand, and aren't among this design's timed runs.", "check_against_measurements": {"summary": "The work of adhesion was compared with published wetting, mostly read at second hand (Samsonov 1980, Xiao 1996, Nicholas 1998, Frage 2002, and others). Nearly all is of liquid drops, whose works were divided by 0.78, the median ratio of the liquids' measured tensions to the calculated surface energies. Only six pairs on these crystals were scored, too few for a verdict. Changes between Ag, Cu, Co and Ni on TiN were 0.89 J/m² off, against 1.68 for predicting none. The one change of substrate was 2.7 J/m² off, against a single doubtful angle for Co on ZrN, so the least change is supported only for a change of metal. On TiN and TiC, Ag, Cu, Co and Sn came out 0.5 to 1.2 J/m² too high. Pairs that reacted in the laboratory or were disputed were left out, though some are allowed here, such as Co on TiC. The angle was not scored, and the height is unchecked. Those six are all on the rock salt structure. Two that were found later, Cu on Mo₂C and Ag on Ti₂SnC, were missed by 0.1 and 0.2 J/m². The second was calculated to wet fully, so its value is just twice silver's surface energy. The other structures are unchecked, as are films of Sb, Bi and compounds.", "properties": {"work of adhesion": {"bar": "missed, with an error in a change of 1.30 J/m² where at most 0.45 was allowed, on 4 independent changes where 8 were needed", "least_change_taken_as_resolved": "1.5 J/m²"}}}, "work_of_adhesion_J_per_m2": 0.26, "work_to_part_J_per_m2": 1.4, "work_to_part_before_sides_relax_J_per_m2": 1.46, "work_to_part_by_PET_MAD_J_per_m2": 1.16, "given_back_as_sides_relax_J_per_m2": {"film": 0.01, "ceramic": 0.05}, "contact_angle_degrees": 0, "metal_surface_energy_J_per_m2": 0.13, "ceramic_surface_energy_mean_of_both_faces_J_per_m2": 3.73, "first_layer_above_highest_ceramic_atom_angstrom": 2.48, "first_layer_to_nearest_ceramic_atom": {"K–Mo": {"least_angstrom": 3.2, "mean_angstrom": 3.37, "film_atoms": 6, "film_atoms_near_the_least": 5, "near_means_within_angstrom": 0.35}, "K–C": {"least_angstrom": 2.69, "mean_angstrom": 2.85, "film_atoms": 6, "film_atoms_near_the_least": 6, "near_means_within_angstrom": 0.35}}, "in_the_top_angstrom_of_a_cell_of_the_bare_face": "1 C and 1 Mo", "area_angstrom2": 114.5, "film_principal_strains": [0.0288, -0.0666], "angle_as_laid_between_film_shortest_in_plane_bond_and_face_shortest_repeat_degrees": 5.9, "k_mesh": [3, 3, 1], "crystals": ["MoC is indexed in P-6m2, with a = 2.906 Å, c = 2.815 Å, as DFT relaxed it. It started from the Materials Project's entry mp-2305, which PET-MAD relaxed first."], "structure_relaxed_by_PET_MAD": {"cell_angstrom": [[-8.718, 5.63, 0.0], [-2.906, -11.26, 0.0], [0.0, 0.0, 33.268]], "elements": ["Mo", "Mo", "Mo", "Mo", "Mo", "Mo", "Mo", "Mo", "Mo", "Mo", "Mo", "Mo", "Mo", "Mo", "C", "C", "C", "C", "C", "C", "C", "C", "C", "C", "C", "C", "C", "C", "Mo", "Mo", "Mo", "Mo", "Mo", "Mo", "Mo", "Mo", "Mo", "Mo", "Mo", "Mo", "Mo", "Mo", "C", "C", "C", "C", "C", "C", "C", "C", "C", "C", "C", "C", "C", "C", "Mo", "Mo", "Mo", "Mo", "Mo", "Mo", "Mo", "Mo", "Mo", "Mo", "Mo", "Mo", "Mo", "Mo", "C", "C", "C", "C", "C", "C", "C", "C", "C", "C", "C", "C", "C", "C", "Mo", "Mo", "Mo", "Mo", "Mo", "Mo", "Mo", "Mo", "Mo", "Mo", "Mo", "Mo", "Mo", "Mo", "C", "C", "C", "C", "C", "C", "C", "C", "C", "C", "C", "C", "C", "C", "K", "K", "K", "K", "K", "K", "K", "K", "K", "K", "K", "K", "K", "K", "K", "K", "K", "K", "K", "K", "K", "K", "K", "K"], "positions_angstrom": [[-4.354, -7.036, 5.885], [-7.26, -7.036, 5.885], [-4.354, -4.221, 5.885], [-7.26, -4.221, 5.885], [-10.166, -4.221, 5.885], [-4.354, -1.406, 5.885], [-7.26, -1.406, 5.885], [-10.166, -1.406, 5.885], [-4.354, -9.851, 5.885], [-4.354, 1.409, 5.885], [-7.26, 1.409, 5.885], [-1.448, -4.221, 5.885], [-7.26, 4.224, 5.885], [-1.448, -1.406, 5.885], [-5.808, -5.629, 5.5], [-8.713, -5.629, 5.5], [-5.808, -2.814, 5.5], [-8.713, -2.814, 5.5], [-2.902, -8.444, 5.5], [-5.808, 0.001, 5.5], [-8.713, 0.001, 5.5], [-2.902, -5.629, 5.5], [-5.808, -8.444, 5.5], [-5.808, 2.816, 5.5], [-8.713, 2.816, 5.5], [-2.902, -2.814, 5.5], [-11.619, -5.629, 5.5], [-2.902, 0.001, 5.5], [-2.906, -8.445, 8.004], [-5.812, -8.445, 8.004], [-2.906, -5.63, 8.004], [-5.812, -5.63, 8.004], [-8.718, -5.63, 8.004], [-2.906, -2.815, 8.004], [-5.812, -2.815, 8.004], [-8.718, -2.815, 8.004], [-8.718, 5.629, 8.004], [-2.906, -0.0, 8.004], [-5.812, -0.0, 8.004], [-8.718, -0.0, 8.004], [-5.812, 2.814, 8.004], [-8.718, 2.814, 8.004], [-4.359, -7.037, 8.832], [-7.265, -7.037, 8.832], [-4.359, -4.222, 8.832], [-7.265, -4.222, 8.832], [-10.171, -4.222, 8.832], [-4.359, -1.408, 8.832], [-7.265, -1.408, 8.832], [-10.171, -1.408, 8.832], [-4.359, -9.852, 8.832], [-4.359, 1.407, 8.832], [-7.265, 1.407, 8.832], [-1.453, -4.222, 8.832], [-7.265, 4.222, 8.832], [-1.453, -1.408, 8.832], [-4.355, -8.446, 10.515], [-4.361, 2.813, 10.51], [-4.357, -5.633, 10.509], [-7.27, -5.632, 10.513], [-10.171, -5.632, 10.506], [-4.36, -2.814, 10.51], [-7.267, -2.822, 10.511], [-10.172, -2.815, 10.506], [-1.452, -0.0, 10.508], [-4.362, -0.003, 10.513], [-7.267, -0.004, 10.507], [-1.452, -5.627, 10.51], [-7.269, 2.812, 10.506], [-1.451, -2.818, 10.511], [-5.814, -7.038, 11.326], [-8.73, -7.043, 11.335], [-5.802, -4.233, 11.338], [-8.735, -4.231, 11.337], [-2.892, -9.858, 11.336], [-5.826, -1.416, 11.334], [-8.723, -1.41, 11.34], [-2.892, -7.039, 11.34], [-2.906, 1.4, 11.323], [-5.828, 1.397, 11.333], [-8.711, 1.398, 11.343], [-2.915, -4.226, 11.341], [-8.717, 4.214, 11.341], [-2.897, -1.416, 11.334], [-2.889, -8.45, 13.061], [-5.818, -8.446, 13.031], [-2.9, -5.628, 13.036], [-5.809, -5.632, 13.032], [-8.733, -5.638, 13.065], [-2.906, -2.82, 13.038], [-5.82, -2.825, 13.038], [-8.731, -2.818, 13.006], [-2.899, -11.265, 13.007], [-2.898, -0.009, 13.038], [-5.826, -0.005, 13.048], [-8.712, -0.015, 13.039], [-5.831, 2.804, 13.003], [-8.715, 2.814, 13.05], [-4.365, -7.056, 13.635], [-7.264, -7.044, 13.653], [-4.356, -4.226, 13.778], [-7.279, -4.229, 13.629], [-10.178, -4.236, 13.763], [-4.368, -1.404, 13.63], [-7.266, -1.435, 13.72], [-10.173, -1.393, 13.757], [-4.354, -9.854, 13.633], [-4.369, 1.39, 13.633], [-7.276, 1.407, 13.755], [-1.457, -4.229, 13.649], [-7.271, 4.208, 13.723], [-1.462, -1.424, 13.736], [-13.147, 3.704, 16.232], [-9.127, 5.728, 16.115], [-12.962, -0.65, 16.203], [-9.039, 1.152, 16.192], [-13.97, 8.511, 16.101], [-17.314, 2.489, 16.106], [-15.031, 6.025, 20.136], [-11.149, 7.868, 20.106], [-14.522, 1.388, 20.201], [-10.575, 3.248, 20.244], [-6.708, 5.15, 20.162], [-10.224, -1.406, 20.231], [-13.096, 4.314, 24.02], [-9.221, 6.19, 24.02], [-12.611, -0.378, 24.02], [-8.737, 1.499, 24.02], [-13.58, 9.005, 24.02], [-16.97, 2.437, 24.02], [-15.275, 5.721, 27.768], [-11.401, 7.598, 27.768], [-14.791, 1.029, 27.768], [-10.916, 2.906, 27.768], [-7.042, 4.783, 27.768], [-10.432, -1.786, 27.768]]}, "structure_relaxed_by_DFT": {"cell_angstrom": [[-8.718, 5.63, 0.0], [-2.906, -11.26, 0.0], [0.0, 0.0, 33.268]], "elements": ["Mo", "Mo", "Mo", "Mo", "Mo", "Mo", "Mo", "Mo", "Mo", "Mo", "Mo", "Mo", "Mo", "Mo", "C", "C", "C", "C", "C", "C", "C", "C", "C", "C", "C", "C", "C", "C", "Mo", "Mo", "Mo", "Mo", "Mo", "Mo", "Mo", "Mo", "Mo", "Mo", "Mo", "Mo", "Mo", "Mo", "C", "C", "C", "C", "C", "C", "C", "C", "C", "C", "C", "C", "C", "C", "Mo", "Mo", "Mo", "Mo", "Mo", "Mo", "Mo", "Mo", "Mo", "Mo", "Mo", "Mo", "Mo", "Mo", "C", "C", "C", "C", "C", "C", "C", "C", "C", "C", "C", "C", "C", "C", "Mo", "Mo", "Mo", "Mo", "Mo", "Mo", "Mo", "Mo", "Mo", "Mo", "Mo", "Mo", "Mo", "Mo", "C", "C", "C", "C", "C", "C", "C", "C", "C", "C", "C", "C", "C", "C", "K", "K", "K", "K", "K", "K", "K", "K", "K", "K", "K", "K", "K", "K", "K", "K", "K", "K", "K", "K", "K", "K", "K", "K"], "positions_angstrom": [[-4.354, -7.036, 5.885], [-7.26, -7.036, 5.885], [-4.354, -4.221, 5.885], [-7.26, -4.221, 5.885], [-10.166, -4.221, 5.885], [-4.354, -1.406, 5.885], [-7.26, -1.406, 5.885], [-10.166, -1.406, 5.885], [-4.354, -9.851, 5.885], [-4.354, 1.409, 5.885], [-7.26, 1.409, 5.885], [-1.448, -4.221, 5.885], [-7.26, 4.224, 5.885], [-1.448, -1.406, 5.885], [-5.808, -5.629, 5.5], [-8.713, -5.629, 5.5], [-5.808, -2.814, 5.5], [-8.713, -2.814, 5.5], [-2.902, -8.444, 5.5], [-5.808, 0.001, 5.5], [-8.713, 0.001, 5.5], [-2.902, -5.629, 5.5], [-5.808, -8.444, 5.5], [-5.808, 2.816, 5.5], [-8.713, 2.816, 5.5], [-2.902, -2.814, 5.5], [-11.619, -5.629, 5.5], [-2.902, 0.001, 5.5], [-2.906, -8.445, 8.004], [-5.812, -8.445, 8.004], [-2.906, -5.63, 8.004], [-5.812, -5.63, 8.004], [-8.718, -5.63, 8.004], [-2.906, -2.815, 8.004], [-5.812, -2.815, 8.004], [-8.718, -2.815, 8.004], [-8.718, 5.629, 8.004], [-2.906, -0.0, 8.004], [-5.812, -0.0, 8.004], [-8.718, -0.0, 8.004], [-5.812, 2.814, 8.004], [-8.718, 2.814, 8.004], [-4.359, -7.037, 8.832], [-7.265, -7.037, 8.832], [-4.359, -4.222, 8.832], [-7.265, -4.222, 8.832], [-10.171, -4.222, 8.832], [-4.359, -1.408, 8.832], [-7.265, -1.408, 8.832], [-10.171, -1.408, 8.832], [-4.359, -9.852, 8.832], [-4.359, 1.407, 8.832], [-7.265, 1.407, 8.832], [-1.453, -4.222, 8.832], [-7.265, 4.222, 8.832], [-1.453, -1.408, 8.832], [-4.359, -8.443, 10.526], [-4.358, 2.815, 10.524], [-4.359, -5.629, 10.527], [-7.265, -5.63, 10.525], [-10.171, -5.629, 10.522], [-4.358, -2.815, 10.527], [-7.264, -2.815, 10.522], [-10.172, -2.815, 10.521], [-1.454, 0.001, 10.523], [-4.359, 0.0, 10.526], [-7.265, 0.0, 10.524], [-1.454, -5.628, 10.523], [-7.265, 2.814, 10.523], [-1.454, -2.813, 10.525], [-5.813, -7.036, 11.356], [-8.718, -7.037, 11.355], [-5.811, -4.223, 11.357], [-8.72, -4.223, 11.349], [-2.904, -9.849, 11.35], [-5.811, -1.406, 11.356], [-8.72, -1.406, 11.346], [-2.905, -7.036, 11.359], [-2.907, 1.41, 11.358], [-5.812, 1.407, 11.353], [-8.72, 1.409, 11.354], [-2.904, -4.219, 11.359], [-8.718, 4.223, 11.352], [-2.905, -1.406, 11.358], [-2.903, -8.443, 13.066], [-5.811, -8.442, 13.06], [-2.899, -5.625, 13.055], [-5.816, -5.63, 13.057], [-8.72, -5.631, 13.065], [-2.902, -2.814, 13.06], [-5.814, -2.818, 13.059], [-8.723, -2.811, 13.029], [-2.898, -11.258, 13.031], [-2.906, 0.003, 13.062], [-5.816, 0.003, 13.062], [-8.717, -0.004, 13.045], [-5.821, 2.814, 13.039], [-8.72, 2.822, 13.06], [-4.362, -7.042, 13.682], [-7.26, -7.028, 13.712], [-4.356, -4.217, 13.754], [-7.273, -4.217, 13.692], [-10.172, -4.226, 13.73], [-4.358, -1.399, 13.655], [-7.269, -1.413, 13.719], [-10.164, -1.4, 13.732], [-4.351, -9.85, 13.698], [-4.366, 1.41, 13.724], [-7.267, 1.417, 13.714], [-1.449, -4.226, 13.706], [-7.266, 4.222, 13.727], [-1.455, -1.404, 13.732], [-13.194, 3.841, 16.311], [-9.26, 5.79, 16.187], [-12.868, -0.43, 16.258], [-8.822, 1.112, 16.238], [-13.734, 8.604, 16.212], [-17.263, 2.334, 16.186], [-15.095, 5.885, 20.274], [-11.205, 7.759, 20.214], [-14.623, 1.229, 20.299], [-10.706, 3.067, 20.275], [-6.831, 4.951, 20.248], [-10.271, -1.6, 20.275], [-13.067, 4.334, 24.095], [-9.193, 6.211, 24.095], [-12.583, -0.357, 24.095], [-8.708, 1.52, 24.095], [-13.552, 9.026, 24.095], [-16.942, 2.458, 24.095], [-15.247, 5.742, 27.844], [-11.372, 7.618, 27.844], [-14.762, 1.05, 27.844], [-10.888, 2.927, 27.844], [-7.013, 4.804, 27.844], [-10.404, -1.765, 27.844]]}, "work_of_adhesion_is_capped": "The calculated work to part is larger than the metal's own work of cohesion, so the work of adhesion is the latter. The work to part is the interface's, and a margin of under about 0.1 J/m² doesn't settle which would break first.", "run_times": ["search of a film's placings with PET-MAD (136 atoms): 79 s on 16 vCPUs (AMD EPYC).", "r²SCAN+rVV10 relaxation of a slab, 5 runs (24 to 136 atoms): 64 to 1,129 s each on 16 vCPUs (AMD EPYC, Intel Xeon)."]}